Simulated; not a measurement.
{"formula": "Cs2MgSn3Se8", "space_group": "P2_12_12_1", "property": "relaxed structure and ground state", "method": {"name": "HSEsol", "program": "dft", "in_general": "The crystal is relaxed with density functional theory in a plane-wave PAW code, using HSEsol, a hybrid of PBEsol with a quarter of exact exchange at short range, with spin. DFT starts from a learned potential's guess (PET-MAD or PET-OMat) where that lies near the starting structure, and from the starting structure too where the guess goes far. A few collinear magnetic orders are tried wherever a moment survives, and the relaxation keeps the starting symmetry unless such an order lowers it. All this is at 0 K, for perfectly ordered crystals, without zero-point energy, spin–orbit coupling, a Hubbard U or long-range dispersion forces. Here r²SCAN relaxes each crystal first and searches its magnetic orders. HSEsol then relaxes it again on a coarser k-mesh, and its energy is corrected to the usual mesh by the change that r²SCAN shows between the two. In HSE06, where we tested it, that leaves an error of about 2 meV per atom in an insulator, and up to 20 in a metal. Where both functionals give a crystal no moments and a gap of over 0.15 eV, and r²SCAN shows that the coarser mesh displaces its structure, that is corrected in the same way."}, "values": {"volume_Å3_per_atom": 33.6, "density_g_per_cm3": 4.51, "formation_energy_eV_per_atom": -0.846, "magnetic_order": "none"}, "structure": {"cell": {"a": 7.917, "b": 12.931, "c": 18.383}, "sites": [["Cs", "4a", 0.2509, 0.1938, 0.1552], ["Cs", "4a", 0.2501, 0.869, 0.0545], ["Mg", "4a", 0.0193, 0.9966, 0.3486], ["Sn", "4a", 0.0051, 0.4806, 0.6521], ["Sn", "4a", 0.2365, 0.4337, 0.9841], ["Sn", "4a", 0.2332, 0.4471, 0.3189], ["Se", "4a", 0.0105, 0.1121, 0.9523], ["Se", "4a", 0.0126, 0.1028, 0.7379], ["Se", "4a", 0.0251, 0.877, 0.2368], ["Se", "4a", 0.0312, 0.8765, 0.4605], ["Se", "4a", 0.2314, 0.6215, 0.1555], ["Se", "4a", 0.2416, 0.6243, 0.949], ["Se", "4a", 0.2458, 0.8663, 0.8513], ["Se", "4a", 0.2335, 0.6375, 0.3552]], "relaxed_in": "HSEsol", "starting_structure": "a measured one from the Crystallography Open Database", "before_relaxation": {"space_group": "P2_12_12_1", "cell": {"a": 7.905, "b": 12.766, "c": 18.474}, "sites": [["Cs", "4a", 0.2457, 0.1827, 0.1551], ["Cs", "4a", 0.2492, 0.8699, 0.0535], ["Mg", "4a", 0.0204, 0.9972, 0.3473], ["Sn", "4a", 0.0065, 0.482, 0.6519], ["Sn", "4a", 0.2327, 0.4298, 0.9848], ["Sn", "4a", 0.2371, 0.4483, 0.3198], ["Se", "4a", 0.0085, 0.1151, 0.9523], ["Se", "4a", 0.0126, 0.1069, 0.7389], ["Se", "4a", 0.027, 0.8819, 0.2333], ["Se", "4a", 0.0344, 0.8746, 0.458], ["Se", "4a", 0.2313, 0.6232, 0.1569], ["Se", "4a", 0.2395, 0.6228, 0.9497], ["Se", "4a", 0.2435, 0.8651, 0.8513], ["Se", "4a", 0.2442, 0.6418, 0.3559]]}}, "measured": ["Measured at an unlisted temperature: a = 7.905 Å, b = 12.766 Å and c = 18.474 Å (Morris et al., Chemistry of Materials, 2013; COD 4001811). The relaxed volume is 0.9% larger. In the measured cell, the relaxed fractional coordinates put every atom within 0.15 Å of its measured place. One Cs atom's nearest Cs in the measured crystal lies at 4.41 Å, and in the relaxed one those two lie 4.59 Å apart. Either the calculation or the measurement may be at fault, since published coordinates are often much less sure than the cell."], "notes_on_the_results": {"notes": ["Relaxed Cs₂MgSn₃Se₈: space group P2_12_12_1, 56 atoms in the primitive cell, 33.60 Å³ per atom, 4.51 g/cm³", "Neighbours: Cs1 has 10 Se at 3.69 to 4.53 Å, 2 Sn at 4.42 and 4.45 Å and 1 Mg at 4.46 Å [1 more Se at 4.71 Å]. Cs2 has 9 Se at 3.70 to 4.12 Å. Mg has 4 Se (1 at 2.56, 2 at 2.57 and 1 at 2.58 Å) [MgSe₄ tetrahedron, angles 97 to 116°]. Sn1, Sn2 and Sn3 have 4 Se at 2.46 to 2.57 Å [SnSe₄ tetrahedron, angles 96 to 118°]. Se1 and Se6 have 2 Sn at 2.53 to 2.57 Å (84 to 99° apart) and 3 Cs at 3.71 to 4.32 Å. Se2 has 2 Sn at 2.53 and 2.57 Å (97° apart) and 3 Cs (2 at 3.88 and 1 at 4.53 Å). Se3 and Se7 have 1 Sn at 2.46 to 2.48 Å, 1 Mg at 2.57 Å and 2 Cs at 3.69 to 3.80 Å. Se4 has 1 Sn at 2.46 Å, 1 Mg at 2.58 Å and 3 Cs (1 at 3.88, 1 at 4.08 and 1 at 4.10 Å). Se5 has 1 Sn at 2.47 Å, 1 Mg at 2.56 Å and 1 Cs at 3.70 Å. Se8 has 2 Sn at 2.55 Å (84° apart) and 2 Cs at 3.91 and 4.15 Å. The shortest Sn–Sn distance is 3.41 Å and Mg–Sn 3.73 Å.", "Formation energy: −0.846 eV per atom, from bcc Cs (space group Im-3m), hcp Mg (space group P6_3/mmc), grey Sn (space group Fd-3m) and trigonal Se (space group P3_121).", "Magnetism: no moments.", "r²SCAN had relaxed the crystal to 35.20 Å³ per atom.", "Band gap (HSEsol): no result, since the search for the band edges couldn't be completed."]}, "run_times": {"this_calculation": ["The learned potential PET-MAD, first guess at the structure, which DFT may not use (56 atoms): 27 s on 4 vCPUs (AMD EPYC).", "r²SCAN single point, 3 runs (56 atoms): from 52 s (6 k-points, spin-polarised) to 3.6 min (24 k-points) on 16 vCPUs, summing to 6.2 min.", "r²SCAN single point, 2 runs (56 atoms, 2 k-points): 22 to 36 s each on 4 vCPUs.", "r²SCAN relaxation, 5 runs (56 atoms): from 27 s (2 k-points, 7 steps) to 12 min (24 k-points, 9 steps) on 16 vCPUs, summing to 17 min.", "HSEsol relaxation (56 atoms, 2 k-points, 7 steps): 30 min on 32 vCPUs (AMD EPYC).", "HSEsol single point (56 atoms, 2 k-points): 15 min on 32 vCPUs (Intel Xeon).", "r²SCAN single point with band energies, 2 runs (56 atoms, 6 k-points): 2.6 min (bands at 28 k-points) and 5.6 min (bands at 27 k-points) on 16 vCPUs (AMD EPYC).", "HSEsol single point with band energies, unfinished (56 atoms, 4 k-points, bands at 3 k-points): 10 h on 32 vCPUs (AMD EPYC).", "Together these used 352 vCPU-hours."]}}